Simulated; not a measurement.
{"formula": "Hf2MnCo2Al5", "space_group": "P4/mbm", "property": "plasma frequency and Fermi velocity", "method": {"name": "r²SCAN", "program": "The DFT code and BoltzTraP2 26.3.1", "known_error": "In our tests on 28 metals, its plasma frequencies missed the measured ones by 13% in the median and were mostly too high, most of all in the magnets Fe and FeSn, at 1.7 and 2.6 times the measured."}, "notes": ["BoltzTraP2 interpolated the bands from 713 irreducible k-points. The sums over the Fermi surface are at 300 K, without spin–orbit coupling. The plasma frequency is Drude's, unscreened. All electrons are taken to have one mean free path λ, which isn't calculated. Correlations that make electrons heavier are left out.", "These are the figures of the magnetic order that is given, and can change much with that order.", "The remaining notes are on the crystal's structure and ground state.", "r²SCAN puts the magnetic metals Cr, Fe and Co too low in energy beside many of their compounds, so one that has been made can seem unstable, most of all where that element is among its competing phases.", "r²SCAN can give a metal moments that are too large, or that the real one lacks, and can choose the wrong order."], "structure": {"cell": {"a": 8.781, "c": 3.936}, "sites": [["Hf", "4g", 0.1765, 0.6765, 0], ["Mn", "2a", 0, 0, 0], ["Co", "4g", 0.3832, 0.8832, 0], ["Al", "2c", 0, 0.5, 0.5], ["Al", "8j", 0.0661, 0.2101, 0.5]], "relaxed_in": "r²SCAN", "starting_structure": "a calculated one from the Alexandria database"}, "values": {"plasma_frequency_eV": 2.13, "rms_fermi_velocity_1e5_m_per_s": 2.4, "resistivity_times_mean_free_path_1e-16_ohm_m2": 30.6, "lowest_plasma_frequency_eV": 2.08, "highest_plasma_frequency_eV": 2.24, "resistivity_times_mean_free_path_along_best_axis_1e-16_ohm_m2": 25.8, "resistivity_times_mean_free_path_along_worst_axis_1e-16_ohm_m2": 33.8}, "ground_state": {"method": "r²SCAN", "program": "dft", "energy_above_hull_meV_per_atom": 51, "magnetic_order": "antiferromagnetic"}, "notes_on_the_results": {"notes": ["The plasma frequency is 2.08 eV in the ab plane and 2.24 along c, with a root mean square of 2.13. On their own k-mesh, these sums have 0.46 states per eV and atom at the Fermi level.", "The resistivity times λ is 33.8 × 10⁻¹⁶ Ω m² in the ab plane and 25.8 along c, with a harmonic mean of 30.6."]}, "run_times": {"this_property": ["r²SCAN single point with band energies, 8 runs (20 atoms, 288 k-points, spin-polarised): from 48 s (bands at 44 k-points) to 2.4 min (bands at 320 k-points) on 16 vCPUs (Intel Xeon), summing to 13 min.", "BoltzTraP2, band interpolation and Boltzmann transport, 4 runs (20 atoms): from 3 s (14 bands, 44 irreducible k-points) to 5 s (18 bands, 713 irreducible k-points) on 4 vCPUs (Intel Xeon), summing to 14 s.", "Together these used 3.4 vCPU-hours."]}}